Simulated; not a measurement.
{"formula": "SrLa4Al4TiO15", "space_group": "Cmmm", "property": "effective masses", "method": {"name": "r²SCAN without spin–orbit coupling or phonons, as the bare bands' conductivity masses, averaged over each edge's carriers at 300 K", "program": "The DFT code and BoltzTraP2 26.3.1", "known_error": "In our tests against HSE06 with spin–orbit coupling, r²SCAN's mean masses were 8% off for the electrons of 12 semiconductors and 13% off for the holes of nine, which were mostly too light."}, "notes": ["A carrier's mass is the harmonic mean over directions.", "The distance to the next band is the least at one k-point, among the states within 0.1 eV of the edge.", "Values are capped at 50 mₑ. A heavier mass is only rough, and the interpolation's noise can make it far too light.", "The calculated cell is nearly 5 copies of a smaller one. That folds the bands, so the next band can be the same one, brought from another wavevector.", "The remaining notes are on the crystal's structure and ground state.", "In a wide-gap oxide of Ti, V, Nb, Ta, Mo or W, the gap in r²SCAN is typically 0 to 15% below the measured edge of absorption, by our tests."], "values": {"electron_mass_mₑ": 2.8, "electron_masses_by_direction_mₑ": {"along c": 0.97, "along a": 21, "along b": "over 50"}, "electron_density_of_states_mass_mₑ": 5.3, "effective_density_of_conduction_states_at_300_K_per_cm3": 3.1e+20, "distance_to_the_next_conduction_band_eV": 0.07, "hole_mass_mₑ": 1.8, "hole_masses_by_direction_mₑ": {"along a": 1.5, "along b": 1.7, "along c": 2.5}, "hole_density_of_states_mass_mₑ": 4.7, "effective_density_of_valence_states_at_300_K_per_cm3": 2.5e+20, "distance_to_the_next_valence_band_eV": 0.0}, "structure": {"cell": {"a": 5.378, "b": 26.954, "c": 3.822}, "sites": [["Sr", "2a", 0, 0, 0], ["La", "4i", 0, 0.2, 0], ["La", "4i", 0, 0.3973, 0], ["Al", "4j", 0, 0.1013, 0.5], ["Al", "4j", 0, 0.2992, 0.5], ["Ti", "2c", 0.5, 0, 0.5], ["O", "2b", 0.5, 0, 0], ["O", "4f", 0.25, 0.25, 0.5], ["O", "4i", 0, 0.1031, 0], ["O", "4i", 0, 0.2998, 0], ["O", "8q", 0.2485, 0.4478, 0.5], ["O", "8q", 0.2487, 0.3491, 0.5]], "relaxed_in": "r²SCAN", "starting_structure": "a calculated one from the Alexandria database"}, "ground_state": {"method": "r²SCAN", "program": "dft", "energy_above_hull_meV_per_atom": 9, "magnetic_order": "none"}, "notes_on_the_results": {"notes": ["Electrons: 0.97 mₑ along c, 20.7 along a and 4500 along b, with a harmonic mean of 2.79. Their density-of-states mass, with all bands and valleys, is 5.29 mₑ. At the edge's own wavevector, the next band lies 0.07 eV higher. Among the states within 0.1 eV of the edge, that vertical distance is no smaller."]}, "run_times": {"this_property": ["r²SCAN single point with band energies, 6 runs (25 atoms, 30 k-points): from 9 s (bands at 47 k-points) to 41 s (bands at 320 k-points) on 16 vCPUs (AMD EPYC), summing to 2.6 min.", "r²SCAN single point with band energies (25 atoms, 30 k-points, bands at 1 k-point): 13 s on 4 vCPUs (AMD EPYC).", "BoltzTraP2, band interpolation and Boltzmann transport (25 atoms, 11 bands, 551 irreducible k-points): 23 s on 4 vCPUs (AMD EPYC).", "Together these used 44 vCPU-minutes."]}}